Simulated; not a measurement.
{"title": "Diffusion of Al through Nb₂N, by Nb vacancies", "series": ["Al in conducting nitrides, on a metal's site", "Guests in Nb₂N, on the Nb site"], "method": "Plane-wave PAW DFT in our DFT code, in a neutral periodic cell of the ideal crystal, of fixed size, at 0 K, with no zero-point energy or spin–orbit coupling. The learned potential PET-OMat-S 1.0 proposed starting structures, and gives none of the values. r²SCAN relaxed them with quicker settings: a 2×2×2 k-mesh, a smearing of 0.2 eV, coarser grids, larger cores for a host's late metals, and plane waves that fade out around 390 eV. r²SCAN's energies are single points at those structures, on a 6×6×6 mesh (interpolated from a coarser one) with that cutoff at 510 eV and a search for lower electronic and magnetic states, and are extrapolated from a smearing of 0.1 eV to none. PBEsol, RPBE and optB86b-vdW gave single points on the coarse mesh, with spin only where r²SCAN has moments and with those structures stretched to each one's own lattice, and take r²SCAN's correction for the mesh. HSE06 did likewise at r²SCAN's lattice, for r²SCAN's lowest form and highest saddle alone, though a hybrid on so coarse a mesh is unreliable in a conductor.", "search": "The potential found 23 forms and tried 84 paths between them. r²SCAN then made 19 relaxations, screened the saddles that could matter by single points, and made 9 climbing-image elastic bands, from bent starts. No saddle's vibrations were calculated. The search allows one vacancy, within 5.5 Å of the guest, and at most one host atom on a wrong site, so it leaves out clusters of vacancies. This is diffusion through the perfect lattice, while in a real film grain boundaries are often much faster.", "definitions": "The migration barrier is the highest saddle of the lowest path found on which the guest can travel without end, over the defect's lowest form. The pair has to travel as a whole, so the vacancy must also get round the guest, or leave it and come back. A binding energy is positive where the two attract. The activation energies are the highest saddle over the lone guest on its site, with and without the cost of making the vacancy, and hold at low temperature while few guests are paired. But where a vacancy costs less than the binding energy, most guests on these sites are paired in equilibrium, so the one with equilibrium vacancies counts from the pair, and equals the migration barrier. Clusters aren't allowed for. A guest that prefers another sort of site has to pay that difference too. A removed host atom goes to a reservoir at either of two limits. Each is where the host meets that pure element (body-centred cubic Nb; N₂ gas) or, if that comes first, where the other element's vacancies cost nothing. Each method has its own limits, which are named as in r²SCAN. These are outer bounds, which ignore antisites, the host's other compounds and any that the guest would form. A relaxation volume is by how much the defect would swell the crystal at a fixed shape (which the bulk modulus also assumes), and directions are on the conventional cell's three axes.", "known_errors": "Against measurements, the main method's activation energies with equilibrium vacancies, taken at a pure element's chemical potential or midway between the two and not at these records' narrower limits, were 51% off on average (2.25 eV, and at worst 101% too high, for Mo in MoSi₂) for 10 cases in TiC, ZrC, NbC, NiAl, MoSi₂, TiSi₂, CoSi₂ and TiN, and 9 were too high. That misses our mark for the values. The other functionals erred alike. The cell's size and the search's limits explain a part. The rest, which wasn't tested, is probably that real samples are off stoichiometry, and diffuse by clusters of defects or along boundaries. So diffusion in a real film may be many decades faster. The barrier wasn't checked apart from the other terms. In tests, a final mesh 1.6 times as dense moved 9 barriers by 0.01 eV on average (0.4% of their size, and 0.03 eV at most), and 21 vacancies' formation energies by 0.03 eV on average (1.4% of their size, and 0.13 eV at most). Cells of twice the size moved 14 barriers by 0.09 eV on average (3.0% of their size, and 0.39 eV at most), and 12 vacancies' formation energies by 0.07 eV on average (2.3% of their size, and 0.29 eV at most). VASP in our DFT code's place moved 7 barriers by 0.01 eV on average (0.3% of their size, and 0.02 eV at most), and 4 vacancies' formation energies by 0.01 eV on average (0.3% of their size, and 0.02 eV at most). The search can miss a lower path or form. Of 53 routes that a test searched again, twice as hard and with other potentials, 4 ended with a saddle or a resting form over 0.1 eV lower, and 2 with one that much higher, by up to 23% of the barrier. Binding energies are less sure in proportion. The denser mesh moved 7 of them by 0.03 eV on average (9% of their size, and 0.06 eV at most), and the larger cells moved 10 by 0.04 eV (10%, and 0.14 eV at most).", "host": {"name": "Nb₂N", "structure": "ε-Fe₂N type, a hexagonal metal with half its octahedral holes filled", "space_group": "P-31m (162)", "r²SCAN lattice constants, Å": [5.304, 5.304, 4.977], "r²SCAN bulk modulus, GPa": 270, "supercell": "108 sites, at least 11.72 Å from their images", "formation energy, eV per atom": {"r²SCAN": -1.05, "PBEsol": -1.07, "RPBE": -0.81, "optB86b-vdW": -1.05}, "r²SCAN mean Bader charges, e": {"Nb": 0.89, "N": -1.78}, "r²SCAN chemical potentials, in eV from the pure elements'": {"Nb-rich": {"Nb": 0.0, "N": -3.15}, "N-rich": {"Nb": -1.58, "N": 0.0}}}, "values": {"migration barrier, eV": {"r²SCAN": 3.04, "PBEsol": 3.07, "RPBE": 2.9, "optB86b-vdW": 2.98, "HSE06": 3.17}, "vacancy's formation energy, eV": {"against pure Nb": {"r²SCAN": 2.93, "PBEsol": 3.18, "RPBE": 2.66, "optB86b-vdW": 3.1}, "Nb-rich": {"r²SCAN": 2.93, "PBEsol": 3.18, "RPBE": 2.66, "optB86b-vdW": 3.1}, "N-rich": {"r²SCAN": 1.35, "PBEsol": 1.58, "RPBE": 1.44, "optB86b-vdW": 1.52}}, "activation energy with equilibrium vacancies, eV": {"Nb-rich": {"r²SCAN": 5.9, "PBEsol": 6.18, "RPBE": 5.49, "optB86b-vdW": 5.98}, "N-rich": {"r²SCAN": 4.32, "PBEsol": 4.57, "RPBE": 4.27, "optB86b-vdW": 4.4}}, "binding energy of the lowest pair, eV": {"r²SCAN": 0.07, "PBEsol": 0.08, "RPBE": 0.07, "optB86b-vdW": 0.1}, "activation energy at a fixed concentration of vacancies, eV": {"r²SCAN": 2.96, "PBEsol": 3.0, "RPBE": 2.83, "optB86b-vdW": 2.88}, "r²SCAN binding energy of a pair 5.3 Å apart, partly with the quicker settings, eV": 0.01, "the path's highest hop that moves the guest": {"in which": "the guest moves 3.18 Å", "its top over the lowest pair, eV": {"r²SCAN": 1.41, "PBEsol": 1.34, "RPBE": 1.2, "optB86b-vdW": 1.24}}, "directions": "That barrier is for travel within the (0 0 1) plane or any equivalent. A vacancy that goes further than 5.5 Å from the guest wasn't tried, and might open more directions at that barrier.", "migration barrier in all three dimensions (an upper bound), eV": {"r²SCAN": 3.46, "PBEsol": 3.44, "RPBE": 3.3, "optB86b-vdW": 3.34}, "agreement": "r²SCAN, PBEsol, RPBE and optB86b-vdW put the migration barrier from 2.90 to 3.07 eV, a spread of 6% of r²SCAN's value."}, "rates": {"about": "Each is log₁₀ of a rate in s⁻¹, as ν exp(−E/kT) with that functional's energy. ν is 4.2 THz, the frequency in a sine-shaped well of the limiting hop's r²SCAN height, length and mass. That leaves out the entropy and the number of equivalent hops, which can add two or more decades, and an error of 0.1 eV is 0.75 decades at 400 °C.", "one pair's passages over the highest saddle": {"100 °C": {"r²SCAN": -28.4, "PBEsol": -28.9, "RPBE": -26.5, "optB86b-vdW": -27.6}, "400 °C": {"r²SCAN": -10.1, "PBEsol": -10.4, "RPBE": -9.1, "optB86b-vdW": -9.7}, "800 °C": {"r²SCAN": -1.6, "PBEsol": -1.8, "RPBE": -1.0, "optB86b-vdW": -1.4}}}, "the lowest form, in r²SCAN": {"form": "The guest is on a site of Nb, 0.07 Å from its centre. Empty site: Nb (3.1 Å from the guest).", "guest's nearest atoms' distances, Å": {"N": [2.16, 2.17, 2.21]}, "guest's Bader charge, e": 1.18, "guest's Bader volume, Å³": 11.9, "guest's moment, μB": 0.0, "relaxation volume, Å³": -6.4, "atoms around the guest (x y z from it, Å)": "N 1.79 -0.04 -1.21; N -0.86 -1.58 -1.21; N -0.87 1.51 1.35; Nb 0.90 1.48 -2.43; Nb -1.73 -0.04 -2.43; Nb 0.02 3.00 0.07; Nb -2.61 1.48 0.07; Nb 2.60 -1.54 0.11; Nb 0.03 -3.02 0.11; Nb 2.65 1.48 0.06; Nb -2.61 -1.56 0.06; Nb 0.90 -1.56 -2.45; Nb 0.93 1.44 2.52; Nb -1.72 -0.09 2.52"}, "the highest saddle, in r²SCAN": {"on a hop in which": "an atom of Nb moves 2.96 Å", "that atom's nearest atoms' distances, Å": {"N": [2.03, 2.45, 2.45]}, "guest's nearest atoms' distances, Å": {"N": [2.04, 2.13, 2.23], "Nb": [2.65]}, "guest's Bader charge, e": 1.34, "guest's Bader volume, Å³": 9.0, "guest's moment, μB": 0.0, "relaxation volume, Å³": -4.6, "atoms around the guest (x y z from it, Å)": "N -0.81 -1.60 -0.97; N 1.87 -0.07 -1.02; N -0.76 1.36 1.59; Nb 0.79 -0.30 2.51; Nb -1.70 -0.06 -2.21; Nb 0.97 1.47 -2.21; Nb 0.96 -1.60 -2.23; Nb 0.12 2.91 0.41; Nb -2.58 1.43 0.30; Nb -2.59 -1.59 0.28; Nb 0.09 -3.03 0.36; Nb 2.70 1.42 0.28; Nb 2.64 -1.55 0.33; Nb -1.84 -0.02 2.75"}, "path": {"about": "Energies here are r²SCAN's with the quicker settings, over form A, which is the lowest with the final ones. These hops can be repeated without end, and each round advances the guest by 2.65 Å along [1 0 0] on average.", "forms": {"A": {"energy, eV": 0.0, "form": "The guest is on a site of Nb, 0.07 Å from its centre. Empty site: Nb (3.1 Å from the guest)."}, "B": {"energy, eV": 0.31, "form": "The guest is on a site of Nb, 0.29 Å from its centre. Empty site: Nb (2.7 Å from the guest)."}}, "hops": [{"from": "A", "to": "B", "in which": "an atom of Nb moves 2.96 Å", "top, eV": 3.03}, {"from": "B", "to": "B", "in which": "the guest moves 2.46 Å", "top, eV": 0.36}, {"from": "B", "to": "A", "in which": "an atom of Nb moves 2.96 Å", "top, eV": 3.03}, {"from": "A", "to": "A", "in which": "the guest moves 3.18 Å", "top, eV": 1.42}]}, "run_times": ["r²SCAN relaxation of the perfect supercell, in our DFT code (108 atoms): 61 s on 16 vCPUs (AMD EPYC).", "r²SCAN single points at the full cutoff, on the fine mesh with a search for lower electronic states, and on the coarse mesh, in our DFT code, 8 runs (107 to 108 atoms): 606 to 1,021 s each on 16 vCPUs (AMD EPYC, Intel Xeon).", "single points in PBEsol, RPBE, optB86b-vdW, in our DFT code, 4 runs (107 to 108 atoms): 134 to 1,022 s each on 8 vCPUs (AMD EPYC).", "relaxations of a reference crystal or molecule in each functional, in our DFT code, 8 runs (1 to 9 atoms): 4 to 87 s each on 8 vCPUs (AMD EPYC).", "a search for forms and paths with the learned potential PET-OMat-S 1.0, which only proposes structures (107 atoms): 585 s on 8 vCPUs (AMD EPYC).", "a stretch of the search for the lowest path, which is many r²SCAN relaxations and elastic bands, in our DFT code, 2 runs (107 atoms): 2,025 to 2,890 s each on 16 vCPUs (AMD EPYC, Intel Xeon).", "single points in HSE06, in our DFT code (107 atoms): 51 s on one H200.", "a search for single sites' forms with the learned potential PET-OMat-S 1.0, which only proposes structures, 2 runs (107 to 108 atoms): 96 to 229 s each on 4 vCPUs (AMD EPYC, Intel Xeon).", "r²SCAN relaxations of one site, in our DFT code, 2 runs (107 to 108 atoms): 103 to 442 s each on 8 vCPUs (AMD EPYC)."]}